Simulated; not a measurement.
{"formula": "Sn2O(SO4)", "space_group": "P-42_1c", "property": "point defect", "of": {"defect": "O vacancy", "site": ["O", "8e", 0.1583, 0.7151, 0.0055]}, "method": {"name": "HSE06 supercell at one k-point, with the atoms held where r²SCAN left them after a search in PBEsol, and corrected for its size", "program": "VASP 6.6.1, with our DFT code for the band gap and the permittivities, and pydefect 0.10.1 for the correction", "known_error": "Seven anion vacancies' levels were 0.5 eV from measured ones on average."}, "notes": ["Charges from +2 to −4 were calculated, in a supercell of 128 atoms whose images lie 14.2 Å apart. There, at one mean-value k-point, away from Γ, VASP relaxed 17 defect structures with PBEsol, and then, with r²SCAN, the best at each charge that the defect held. A relaxation stops, often at its first step in the second functional, once it is predicted to gain under 4 meV more in the first or 8 meV in the second, and that gain is counted. One that runs out of steps may have up to 50 meV left. The size correction (after Kumagai and Oba) uses a static permittivity of 15.7 to 17.3 by axis. Of two sites it is on the one that is lowest at a charge of +2, by 0.14 eV in PBEsol. Its other charges were started only there, and on another site its levels may differ. Of the five sites that O has, only three were calculated.", "The remaining notes are on the crystal's structure and ground state.", "The gap in r²SCAN is typically 20 to 30% too narrow, by our tests."], "caution": "Some of these results are doubtful; see the notes after them.", "structure": {"cell": {"a": 10.979, "c": 8.974}, "sites": [["Sn", "8e", 0.005, 0.1618, 0.1337], ["Sn", "8e", 0.0154, 0.2896, 0.757], ["S", "8e", 0.2072, 0.7925, 0.5078], ["O", "8e", 0.0169, 0.1266, 0.8881], ["O", "8e", 0.102, 0.8322, 0.5989], ["O", "8e", 0.1521, 0.321, 0.438], ["O", "8e", 0.1583, 0.7151, 0.0055], ["O", "8e", 0.1653, 0.1871, 0.65]], "relaxed_in": "r²SCAN", "starting_structure": "a calculated one from the Materials Project"}, "values": {"host_band_gap_eV": 4.59, "stable_charges": [2, 0], "further_charges_may_be_stable": true, "transition_levels": [{"charges": "+2/0", "above_valence_band_eV": 0.74, "below_conduction_band_eV": 3.85}]}, "ground_state": {"method": "r²SCAN", "program": "our DFT code", "energy_above_hull_meV_per_atom": 164, "magnetic_order": "none"}, "notes_on_the_results": {"notes": ["From another starting structure this defect rearranged the whole cell, so a lower form exists, its energies are upper limits, and its levels may be wrong.", "VASP then ran HSE06 on seven of the defect's structures and on the perfect cell, with the atoms held. Those are the states that were stable in r²SCAN or might become so, and the hybrid hasn't tested any other charge. The valence-band top is the perfect cell's highest level, moved by r²SCAN's step from its k-point to the true top, and the gap of 4.6 eV is HSE06's by our DFT code. These values leave out spin–orbit coupling, which narrows the ground state's gap by 0.02 eV.", "The study in r²SCAN has these doubts. A charge more negative than −2 would be unusual for this defect, and isn't counted. Whether a charge more negative than 0 is stable isn't known, since that turns on an energy that this method can't give. The hybrid ran only on its structures, so a level beside a charge of −3 isn't settled here either.", "As the Fermi level rises through the gap, the defect's charge seems to go from +2 to 0, then −3, then −4. (+2/0) lies 0.74 eV above the valence-band top and 3.85 eV below the conduction-band bottom. It takes more than one electron at once (negative U), and there the charge +1 lies 0.31 eV higher. (0/−3) isn't settled, and came out 3.78 eV above the valence-band top and 0.81 eV below the conduction-band bottom. It takes more than one electron at once (negative U), and there the charge −1 lies 0.20 eV higher and −2 lies 0.14 eV higher. (−3/−4) isn't settled, and came out 3.96 eV above the valence-band top and 0.64 eV below the conduction-band bottom.", "Counting from the valence-band top, the study from r²SCAN's energies, in the same gap, has (+2/0) at 0.75 eV; (0/−3) at 3.76 eV; (−3/−4) at 3.91 eV. Not all of that study's levels are settled.", "At a charge of +2, one O atom nearby moves 1.3 Å away from the site, and then has 1 S at 1.63 Å and 1 Sn at 2.03 Å, while one other O atom moves 0.7 Å. At a charge of 0, its nearest S (at first 1.48 Å away) moves about 0.2 Å inwards. At a charge of −3, with one unpaired electron and 63% of the atoms' spin on one Sn, one Sn atom nearby moves 2.0 Å towards the site, and then has 1 S at 2.61 Å, 3 Sn at 2.95 to 3.42 Å and 1 O at 2.97 Å. At a charge of −4, one Sn atom nearby moves 2.2 Å, into the empty site, and then has 1 S at 2.57 Å, 3 Sn at 2.95 to 3.26 Å and 1 O at 3.04 Å.", "At a charge of −1, HSE06 leaves a force of 1.0 eV/Å, net of any in the perfect cell, on an atom of a localised state that misses being stable by 0.20 eV, so that state might gain up to some tenths of an eV by relaxing.", "It didn't settle on every site, so a lower one may have been missed. At a charge of −3 or −4 the defect has more electrons than its kind usually holds. The extra electrons may be trapped on the host's atoms beside it, and no run shows whether they would be lower if trapped far away. Not every starting structure settled in the search for a distortion that traps an electron at a charge of +2, so a lower state at a charge of +1 may have been missed.", "At a charge of −4 it has in effect become Sn on O's site beside a vacancy of Sn. No barrier to that change was calculated, so a plain vacancy may persist, with other levels. Only the nearest neighbours are listed, so longer bonds may be left out.", "In the study in r²SCAN, the last hole at a charge of +2 is bound hardly more deeply, if at all, than one that traps itself in the perfect crystal, which gains 1.01 eV with its self-interaction avoided. So it may belong or pass to the host, and that charge may not be stable. HSE06 often makes so wide a gap too narrow, by a few tenths of an eV or, in the widest, by over 2 eV, so levels may lie further from one edge or both than is given, and one just inside the true gap may be missed.", "The remaining notes are on the crystal's structure and ground state.", "Learned potentials relaxed some other structures of this formula and put them higher, and DFT didn't calculate them, so one may still be lower."]}, "run_times": {"this_property": ["Our DFT code, r²SCAN single point, 2 runs (64 atoms): 30 s (3×3×3 k-mesh) and 2.2 min (54 k-points) on 4 vCPUs (Intel Xeon).", "Our DFT code, HSE06 single point (64 atoms, 4 k-points): 5.3 min on 32 vCPUs (Intel Xeon).", "Our DFT code, r²SCAN single point with band energies (64 atoms, 16 k-points, bands at 4 k-points): 25 s on 16 vCPUs (Intel Xeon).", "Our DFT code, r²SCAN DFPT Γ-point phonons, permittivity and Born charges with their ground state (64 atoms, 3×3×3 k-mesh, further k-points of its own for the field's response): 9.2 min on 16 vCPUs (AMD EPYC).", "pydefect, finite-size charge corrections, 34 runs: 2 to 4 s each on 4 vCPUs, summing to 87 s.", "Its runs, timed or not, include those on the perfect crystal, and the semilocal search for the defect's structures."]}}